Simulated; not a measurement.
{"formula": "SrBe2N2", "space_group": "I4/mcm", "property": "point defect", "of": {"defect": "Sr vacancy"}, "method": {"name": "HSE06 supercell at one k-point, with the atoms held where r²SCAN left them after a search in PBEsol, and corrected for its size", "program": "VASP 6.6.1, with our DFT code for the band gap and the permittivities, and pydefect 0.10.1 for the correction", "known_error": "This sort of defect wasn't checked systematically, but donors' levels deeper than 0.1 eV were 0.3 eV from measured ones on average, and anion vacancies' 0.5 eV; it binds localised holes less deeply than our study in r²SCAN, by up to 2 eV in the widest gaps."}, "notes": ["Charges from +2 to −2 were calculated, in a supercell of 80 atoms whose images lie 10.9 Å apart. There, at one mean-value k-point, away from Γ, VASP relaxed eight defect structures with PBEsol, and then, with r²SCAN, the best at each charge that the defect held. A relaxation stops, often at its first step in the second functional, once it is predicted to gain under 4 meV more in the first or 8 meV in the second, and that gain is counted. One that runs out of steps may have up to 50 meV left. The size correction (after Kumagai and Oba) uses a static permittivity of 10.3 to 15.2 by axis.", "At a charge of 0 or above, the vacancy's holes can bond the anions around it in many ways. So further starting structures brought those anions together, or moved one towards the empty site. The most promising new structures, if any, were also relaxed in r²SCAN, and count where it finds them clearly lower. A still lower one isn't ruled out.", "The remaining notes are on the crystal's structure and ground state.", "The gap in r²SCAN is typically 20 to 30% too narrow, by our tests."], "caution": "Some of these results are doubtful; see the notes after them.", "values": {"host_band_gap_eV": 3.06, "stable_charges": [0, -1, -2], "further_charges_may_be_stable": true, "transition_levels": [{"charges": "0/-1", "above_valence_band_eV": null, "below_conduction_band_eV": null}, {"charges": "-1/-2", "above_valence_band_eV": 0.57, "below_conduction_band_eV": 2.49}]}, "structure": {"cell": {"a": 5.598, "c": 7.564}, "sites": [["Sr", "4a", 0, 0, 0.25], ["Be", "8h", 0.127, 0.627, 0], ["N", "8h", 0.3321, 0.8321, 0]], "relaxed_in": "r²SCAN", "starting_structure": "a measured one from the Crystallography Open Database"}, "ground_state": {"method": "r²SCAN", "program": "our DFT code", "energy_above_hull_meV_per_atom": 0, "magnetic_order": "none"}, "notes_on_the_results": {"notes": ["VASP then ran HSE06 on two of the defect's structures and on the perfect cell, with the atoms held. Those are the states that were stable in r²SCAN or might become so, and the hybrid hasn't tested any other charge. The valence-band top is the perfect cell's highest level, moved by r²SCAN's step from its k-point to the true top, and the gap of 3.1 eV is HSE06's by our DFT code.", "As the Fermi level rises through the gap, the defect's charge goes from 0 to −1, then −2. (0/−1) isn't settled: at a charge of 0, a further hole may well be held like the one before it, but this method can't show by how much. (−1/−2) lies 0.57 eV above the valence-band top and 2.49 eV below the conduction-band bottom. It isn't known whether the defect can turn positive.", "Counting from the valence-band top, the study from r²SCAN's energies, in the same gap, has (0/−1) not settled; (−1/−2) at 0.80 eV. That study's energy at a charge of −1 isn't plain r²SCAN's, whose self-interaction tends to spread a carrier. The trapped hole's energy is taken from its orbital, as calculated in the same structure without that carrier.", "At a charge of −2, its 8 nearest N (at first 2.81 Å away) move about 0.15 Å outwards, and its 8 nearest Be (at first 2.91 Å away) move about 0.05 Å inwards. At a charge of −1, with one unpaired electron and 64% of the atoms' spin on three N, its 8 nearest N (at first 2.81 Å away) move about 0.1 Å outwards, and its 8 nearest Be (at first 2.91 Å away) move about 0.05 Å inwards.", "At a charge of −1 a carrier has a wide orbital, which in so small a cell gains up to 0.14 eV too much by exchange with itself, so it may be bound that much less. With self-interaction taken out, the study in r²SCAN traps a hole 0.80 eV from the valence-band top, at a charge of −1. Methods can differ by half an eV or more on such a carrier, even on one structure.", "HSE06 often makes so wide a gap too narrow, by a few tenths of an eV or, in the widest, by over 2 eV, so levels may lie further from one edge or both than is given, and one just inside the true gap may be missed."]}, "run_times": {"this_property": ["Our DFT code, r²SCAN single point (10 atoms, 75 k-points): 5 s on 4 vCPUs (Intel Xeon 6975P-C).", "Our DFT code, HSE06 single point with band energies (10 atoms, 75 k-points, bands at 6 k-points): 44 s on 16 vCPUs (AMD EPYC).", "Our DFT code, r²SCAN single point with band energies (10 atoms, 6×6×6 k-mesh, bands at 4 k-points): 7 s on 4 vCPUs (Intel Xeon 6975P-C).", "Our DFT code, r²SCAN DFPT Γ-point phonons, permittivity and Born charges with their ground state (10 atoms, 5×5×5 k-mesh, further k-points of its own for the field's response): 14 s on 16 vCPUs (AMD EPYC).", "pydefect, finite-size charge corrections, 10 runs: 2 to 3 s each on 4 vCPUs, summing to 24 s.", "Its runs, timed or not, include those on the perfect crystal, and the semilocal search for the defect's structures."]}}